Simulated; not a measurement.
{"formula": "C6H16Cl2N2O3", "space_group": "P2_1", "property": "band gap under pressure", "method": {"name": "r²SCAN+rVV10, from cells of slightly less and more volume with the shape and atoms relaxed, at 0 K", "program": "dft", "known_error": "In our tests of r²SCAN on nine mostly stiff crystals without moments, the gap's dE/d ln V was on average 1.0 eV from the measured one and its dE/dP 7 meV per GPa, though a soft crystal's error per GPa can be many times that."}, "notes": ["Its molecules, chains or layers are only weakly bound to one another, so the modulus, and any slope per GPa, is rough.", "The remaining notes are on the crystal's structure and ground state.", "In a crystal of molecules, the gap in r²SCAN+rVV10 was typically 35 to 45% narrower than by G₀W₀ in our tests."], "caution": "Some of these results are doubtful; see the notes after them.", "structure": {"cell": {"a": 8.579, "b": 7.054, "c": 9.656, "beta": 106.61}, "sites": [["C", "2a", 0.0141, 0, 0.3476], ["C", "2a", 0.0542, 0.5817, 0.804], ["C", "2a", 0.1574, 0.7075, 0.2993], ["C", "2a", 0.177, 0.8996, 0.3722], ["C", "2a", 0.2201, 0.676, 0.8236], ["C", "2a", 0.2597, 0.8148, 0.9481], ["H", "2a", 0.03, 0.1886, 0.1777], ["H", "2a", 0.0329, 0.1172, 0.4248], ["H", "2a", 0.0675, 0.474, 0.8884], ["H", "2a", 0.072, 0.4024, 0.6253], ["H", "2a", 0.0713, 0.6196, 0.335], ["H", "2a", 0.1137, 0.7221, 0.1822], ["H", "2a", 0.2075, 0.0643, 0.9946], ["H", "2a", 0.2194, 0.7525, 0.7249], ["H", "2a", 0.2592, 0.987, 0.3296], ["H", "2a", 0.2875, 0.9904, 0.5635], ["H", "2a", 0.3171, 0.5035, 0.2596], ["H", "2a", 0.3362, 0.5355, 0.4332], ["H", "2a", 0.3413, 0.4451, 0.7623], ["H", "2a", 0.3559, 0.4521, 0.9408], ["H", "2a", 0.4133, 0.6959, 0.3444], ["H", "2a", 0.4644, 0.601, 0.8691], ["O", "2a", 0.1653, 0.9666, 0.9178], ["O", "2a", 0.2499, 0.8664, 0.5224], ["O", "2a", 0.3647, 0.7884, 0.0612], ["N", "2a", 0.3155, 0.6059, 0.3358], ["N", "2a", 0.353, 0.5342, 0.851], ["Cl", "2a", 0.3211, 0.2792, 0.1154], ["Cl", "2a", 0.3418, 0.2958, 0.5779]], "relaxed_in": "r²SCAN+rVV10", "starting_structure": "a measured one from the Crystallography Open Database"}, "values": {"gap_slope_with_pressure_meV_per_GPa": -26.9, "gap_slope_with_log_volume_eV": 0.5, "least_direct_gap_slope_with_log_volume_eV": 0.5, "hydrostatic_bulk_modulus_GPa": 18.7}, "ground_state": {"method": "r²SCAN+rVV10", "program": "dft", "energy_above_hull_meV_per_atom": 122, "band_gap_eV": 5.17, "magnetic_order": "none"}, "notes_on_the_results": {"notes": ["With 2% less and more volume (steps of 0.02 in ln V), and the shape and atoms relaxed, the pressure changes by +0.40 and −0.35 GPa, which is a bulk modulus of 18.7 GPa. Each 1% of volume changes a by 0.43%, b by −0.07% and c by 0.65%, and the angles too.", "The r²SCAN+rVV10 gap changes by −11 meV when squeezed and by +9 meV when stretched, so dE/d ln V is 0.50 eV and dE/dP is −26.9 meV per GPa.", "The gap stays direct, so the least direct gap has nearly the same slope.", "A slope of under 1 eV in the volume is within the method's error, so even its sign is unsure."]}, "run_times": {"this_property": ["r²SCAN+rVV10 relaxation in a fixed cell, 9 runs (58 atoms, 72 k-points): from 35 s (1 step) to 3.0 min (9 steps) on 16 vCPUs, summing to 15 min.", "r²SCAN+rVV10 single point with band energies, 3 runs (58 atoms, bands at 41 k-points): from 25 s (18 k-points) to 37 s (24 k-points) on 16 vCPUs (Intel Xeon), summing to 88 s.", "Together these used 4.4 vCPU-hours."]}}